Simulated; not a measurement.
{"formula": "Gd3CuGeS7", "space_group": "P6_3", "property": "lattice thermal conductivity", "of": {"temperature_K": 600}, "method": {"name": "the phonons' Boltzmann equation with three-phonon, four-phonon and isotope scattering but none by spins, and wave-like tunnelling between branches, on forces from r²SCAN", "program": "The DFT code, phono3py 4.13 and FourPhonon 1.3, with our own scripts for the force constants", "known_error": "In our test of r²SCAN near 300 K on 7 crystals with such strongly damped phonons, it was typically a factor of 1.4 from the measured value, and mostly too low. None of those was a metal or a magnet, or held hydrogen."}, "notes": ["The crystal is taken as perfectly ordered, and any mixing of its elements on one kind of site, as in a solid solution, would usually lower the conductivity, and greatly if their masses differ widely.", "The conductivity is a mean over directions, for the perfect lattice as it is at 0 K, whether or not that survives to this temperature.", "The force constants were fitted to the forces in 58 randomly displaced supercells, with Born charges found by perturbation theory with PBEsol, on the crystal as relaxed in that.", "The strongest bonds set the cubic forces' share, which says little of a loosely held atom.", "The carriers' medians are weighted by the heat that each mode carries, and that of the free path needn't be the product of the other two. These medians follow whichever modes still carry the heat, so more scattering can raise them.", "Branches are counted from the lowest at each wavevector.", "The phonons' mesh has 275 wavevectors, and a listed mode's share of the heat is that of all its equivalent wavevectors together. The modes nearest Γ also stand for the longer waves that the mesh misses, so their shares, and those of the lowest frequencies, depend on the mesh.", "Tunnelling between branches is in the conductivity, and is left out of the shares of the heat and of the medians.", "An element's sites are numbered in the order in which the structure lists them.", "The heat capacity and the diffusivity too are the vibrations' alone.", "Wavevectors q are in the reciprocal axes of the conventional cell.", "The remaining notes are on the crystal's structure and ground state.", "The gap in r²SCAN is typically 20 to 30% too narrow, by our tests.", "r²SCAN can choose the wrong magnetic order, or give one to a crystal that really has none."], "caution": "Some of these results are doubtful; see the notes after them.", "structure": {"cell": {"a": 9.96, "c": 5.824}, "sites": [["Gd", "6c", 0.1315, 0.3573, 0], ["Cu", "2a", 0, 0, 0.0496], ["Ge", "2b", "1/3", "2/3", 0.417], ["S", "2b", "1/3", "2/3", 0.7921], ["S", "6c", 0.0961, 0.2555, 0.533], ["S", "6c", 0.1008, 0.58, 0.2601]], "relaxed_in": "r²SCAN", "starting_structure": "a calculated one from the Materials Project"}, "values": {"conductivity_W_per_m_K": 1.1, "conductivity_by_axis_W_per_m_K": {"a": 1.1, "b": 1.1, "c": 1.1}, "isotopically_pure_conductivity_W_per_m_K": 1.1, "conductivity_in_100_nm_grains_W_per_m_K": 0.88, "conductivity_by_axis_within_one_100_nm_grain_W_per_m_K": {"a": 0.85, "b": 0.85, "c": 0.95}, "frequency_below_which_heat_is_carried_in_100_nm_grains_cm-1": {"50%": 40, "90%": 98}, "percent_of_heat_by_the_lowest_three_branches_in_100_nm_grains": 73, "lattice_thermal_diffusivity_mm2_per_s": 0.57, "isochoric_heat_capacity_MJ_per_m3_K": 1.94, "heat_carriers": {"median_free_path_nm": 26, "median_speed_km_per_s": 2.4, "median_lifetime_ps": 7.5, "percent_of_heat_capacity_that_carries_half_the_heat": 0.33}, "frequency_below_which_heat_is_carried_cm-1": {"50%": 36, "90%": 79}, "percent_of_heat_by_frequency_cm-1": {"0 to 40": 59, "40 to 60": 23, "60 to 80": 8, "80 to 100": 3, "100 to 120": 2, "over 120": 5}, "percent_of_heat_by_branch": {"1": 25, "2": 27, "3": 27, "4": 3, "5": 2, "6": 2, "7 to 72": 13}, "modes_that_carry_the_most_heat": [{"branch": 3, "at": "q = (1/5, 0, 0)", "equivalent_wavevectors": 6, "frequency_cm-1": 36, "speed_km_per_s": 4.2, "lifetime_ps": 15, "percent_of_heat": 11.3}, {"branch": 3, "at": "q = (1/5, 0, 1/11)", "equivalent_wavevectors": 12, "frequency_cm-1": 43, "speed_km_per_s": 4.2, "lifetime_ps": 7.4, "percent_of_heat": 8.6}, {"branch": 2, "at": "q = (1/5, 0, 1/11)", "equivalent_wavevectors": 12, "frequency_cm-1": 25, "speed_km_per_s": 2.5, "lifetime_ps": 15, "percent_of_heat": 6.4}, {"branch": 1, "at": "q = (1/5, 0, 0)", "equivalent_wavevectors": 6, "frequency_cm-1": 20, "speed_km_per_s": 2.6, "lifetime_ps": 18, "percent_of_heat": 5.2}, {"branch": 2, "at": "q = (1/5, 0, 0)", "equivalent_wavevectors": 6, "frequency_cm-1": 21, "speed_km_per_s": 2.6, "lifetime_ps": 19, "percent_of_heat": 5.1}, {"branch": 1, "at": "q = (1/5, 0, 1/11)", "equivalent_wavevectors": 12, "frequency_cm-1": 21, "speed_km_per_s": 2.2, "lifetime_ps": 15, "percent_of_heat": 5.0}, {"branch": 3, "at": "q = (0, 0, 1/11)", "equivalent_wavevectors": 2, "frequency_cm-1": 21, "speed_km_per_s": 3.9, "lifetime_ps": 30, "percent_of_heat": 4.1}, {"branch": 2, "at": "q = (1/5, 0, 2/11)", "equivalent_wavevectors": 12, "frequency_cm-1": 34, "speed_km_per_s": 2.4, "lifetime_ps": 9.2, "percent_of_heat": 2.7}], "heat_capacity_weighted_anharmonic_linewidth_percent_of_frequency": 4.3, "that_linewidth_without_four_phonon_scattering_percent": 2.8, "cubic_forces_at_classical_thermal_displacements_percent_of_harmonic": 24, "four_phonon_percent_of_heat_carrying_phonons_scattering": 13, "tunnelling_percent_of_conductivity": 20}, "ground_state": {"method": "r²SCAN", "program": "dft", "energy_above_hull_meV_per_atom": 0, "magnetic_order": "ferrimagnetic", "kind_of_order_is_decided_in_this_method": false}, "notes_on_the_results": {"notes": ["The forces are those of the ferrimagnetic state that was calculated, at 0 K. Its spins then have less symmetry than the crystal, so the fit averages the force constants over their domains, and misses the harmonic forces by 0.4%. Heat that the spins carry is left out, and so is their scattering of phonons. That scattering would lower the lattice's part, above all where the spins are disordered. In our test at 300 K, MnF₂, MnO and MnTe, and NiO and Fe₂O₃ with a U, came out at 0.7 to 1.4 times their measured conductivities, but Cr₂O₃ at 3.4 times.", "The conductivity would be 14% higher without four-phonon scattering, and unchanged in the relaxation-time approximation.", "Our own correction for the longest sound waves, which phono3py's mesh samples poorly, gives 16% of the conductivity.", "The grains' walls are taken to scatter every phonon. The conductivity in grains includes 0.22 W/(m K) of tunnelling, which was calculated again with the walls' scattering added to the modes' widths. The values by axis within one grain include tunnelling.", "Tunnelling isn't calculated again for the mean values without four-phonon scattering and with one isotope of each element, but is held at 0.22 W/(m K).", "By the fitted force constants, the lowest optical mode at Γ is 48 cm⁻¹, moving the atoms mostly perpendicular to c, with 80% of its kinetic energy on Gd and 14% on S (10% on S2); and the lowest mode of the waves that double the cell, at M, is 44 cm⁻¹, moving the atoms mostly perpendicular to c, with 66% of its kinetic energy on Gd and 20% on S (12% on S2). A mode can be low because its atoms are heavy, so these shares needn't show which atom is held most loosely.", "At 600 K its phonons are strongly damped. Heat then also shifts their frequencies, which is left out, and can change the value by a third or more.", "A separate calculation of its harmonic spectrum, by frozen waves, found no imaginary mode at its own wavevectors.", "The remaining notes are on the crystal's structure and ground state.", "The magnetic order is undecided, since the lowest states are too close to rank with confidence."]}, "run_times": {"this_property": ["Drawing of randomly displaced supercells: 2 s on 4 vCPUs (AMD EPYC).", "r²SCAN single point, 62 runs (spin-polarised): from 30 s (72 atoms, 3 k-points) to 4.4 min (120 atoms, 12 k-points) on 16 vCPUs (AMD EPYC), summing to 82 min.", "PBEsol single point (24 atoms, 36 k-points, spin-polarised): 69 s on 4 vCPUs (AMD EPYC).", "PBEsol single point (24 atoms, 112 k-points, spin-polarised): 56 s on 16 vCPUs (AMD EPYC).", "PBEsol relaxation (24 atoms, 36 k-points, spin-polarised, 6 steps): 36 s on 16 vCPUs (AMD EPYC).", "PBEsol single point with band energies, 2 runs (24 atoms, 112 k-points, spin-polarised): 70 s (bands at 25 k-points) and 2.2 min (bands at 116 k-points) on 16 vCPUs (AMD EPYC).", "PBEsol DFPT permittivity and Born charges with their ground state (24 atoms, 96 k-points, further k-points of its own for the field's response, spin-polarised): 6.0 min on 16 vCPUs (AMD EPYC).", "phono3py and FourPhonon, phonon Boltzmann transport with three-phonon scattering and randomly sampled four-phonon processes, after a fit of force constants to given forces (24 atoms, 275 three-phonon q-points): 4.3 min on 16 vCPUs (AMD EPYC).", "Together these used 26 vCPU-hours."]}}